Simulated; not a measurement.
{"formula": "BaY2O4", "space_group": "Pnma", "property": "point defect", "of": {"defect": "Y vacancy", "site": ["Y", "4c", 0.0735, 0.25, 0.3889]}, "method": {"name": "HSE06 supercell at one k-point, with the atoms relaxed from where r²SCAN left them after a search in PBEsol, and corrected for its size, with r²SCAN's changes of energy in a larger supercell of 168 atoms", "program": "VASP 6.6.1, with our DFT code for the band gap and the permittivities, and pydefect 0.10.1 for the correction", "known_error": "This sort of defect wasn't checked systematically, but donors' levels deeper than 0.1 eV were 0.3 eV from measured ones on average, and anion vacancies' 0.5 eV; it binds localised holes less deeply than our study in r²SCAN, by up to 2 eV in the widest gaps; those tests had no larger supercell and no relaxation in the hybrid."}, "notes": ["At a charge of −1 or above, the vacancy's holes can bond the anions around it in many ways. So further starting structures brought those anions together, or moved one towards the empty site. The most promising new structures, if any, were also relaxed in r²SCAN, and count where it finds them clearly lower. A still lower one isn't ruled out.", "Only the nearest neighbours are listed, so longer bonds may be left out. An element's sites are numbered in the order in which the structure lists them.", "The remaining notes are on the crystal's structure and ground state.", "The gap in r²SCAN is typically 20 to 30% too narrow, by our tests."], "caution": "Some of these results are doubtful; see the notes after them.", "values": {"host_band_gap_eV": 4.85, "stable_charges": [1, -1, -2, -3], "further_charges_may_be_stable": true, "transition_levels": [{"charges": "+1/-1", "above_valence_band_eV": 1.14, "below_conduction_band_eV": 3.71}, {"charges": "-1/-2", "above_valence_band_eV": 1.24, "below_conduction_band_eV": 3.61}, {"charges": "-2/-3", "above_valence_band_eV": 1.54, "below_conduction_band_eV": 3.31}]}, "structure": {"cell": {"a": 10.412, "b": 3.455, "c": 12.127}, "sites": [["Ba", "4c", 0.2468, 0.25, 0.1491], ["Y", "4c", 0.0735, 0.25, 0.3889], ["Y", "4c", 0.078, 0.25, 0.8911], ["O", "4c", 0.0709, 0.25, 0.5742], ["O", "4c", 0.2906, 0.25, 0.8405], ["O", "4c", 0.384, 0.25, 0.5183], ["O", "4c", 0.4813, 0.25, 0.283]], "relaxed_in": "r²SCAN", "starting_structure": "a calculated one from the Materials Project"}, "ground_state": {"method": "r²SCAN", "program": "our DFT code", "energy_above_hull_meV_per_atom": 0, "magnetic_order": "none"}, "notes_on_the_results": {"notes": ["Charges from +1 to −3 were calculated, in a supercell of 84 atoms whose images lie 10.4 Å apart. There, at one mean-value k-point, away from Γ, VASP relaxed 102 defect structures with PBEsol, and then, with r²SCAN, the best at each charge that the defect held. A relaxation stops, often at its first step in the second functional, once it is predicted to gain under 4 meV more in the first or 8 meV in the second, and that gain is counted. One that runs out of steps may have up to 50 meV left. The size correction (after Kumagai and Oba) uses a static permittivity of 17.5 to 18.7 by axis. Each of two sites of Y had its own search through the charges. The numbers here are for the site Y1, on which the defect costs least in r²SCAN, to within 0.1 eV, in mid-gap.", "VASP then relaxed the perfect cell and six of the defect's structures in HSE06, on the same lattice. The perfect cell's atoms moved by up to 0.01 Å, which gained 0.02 eV, and the defect's structures were given the same moves beforehand. The valence-band top is the perfect cell's highest level, moved by r²SCAN's step from its k-point to the true top. The gap of 4.85 eV is HSE06's by our DFT code on r²SCAN's structure, plus the 0.01 eV by which relaxing widened it at the cell's k-point.", "A hybrid can put a charge's structures and spins in another order than r²SCAN does, and tends to favour bonds between anions. So any other one that r²SCAN had relaxed was to be repeated too, if by r²SCAN's differences of energy it would come within 0.5 eV of being stable in HSE06, or within 0.8 eV where it has more such bonds than r²SCAN's choice. None came so near. These states were compared only in the first supercell.", "With r²SCAN, VASP also relaxed the states that are stable or nearly so in a larger supercell, of 168 atoms whose images lie 14.7 Å apart, and corrected them likewise. That changed their energies by +0.07 eV at +1, +0.03 eV at 0, +0.03 eV at −1, −0.10 eV at −2 and −0.20 eV at −3. HSE06 wasn't run in that cell, and its energies at those charges are given the same changes. A still larger cell might move a level by up to as much again, either way.", "As the Fermi level rises through the gap, the defect's charge goes from +1 to −1, then −2, then −3. (+1/−1) lies 1.14 eV above the valence-band top and 3.71 eV below the conduction-band bottom. It takes more than one electron at once, but there the charge 0 lies 0.07 eV higher, so near that a negative U isn't shown. (−1/−2) lies 1.24 eV above the valence-band top and 3.61 eV below the conduction-band bottom. (−2/−3) lies 1.54 eV above the valence-band top and 3.31 eV below the conduction-band bottom.", "Counting from the valence-band top, the study from r²SCAN's energies, in HSE06's gap of 4.84 eV on r²SCAN's structure, has (+1/−2) unsettled at 0.99 eV; (−2/−3) at 1.83 eV. That study's energy at a charge of −2 isn't plain r²SCAN's, whose self-interaction tends to spread a carrier. The trapped hole's energy is taken from its orbital, as calculated in the same structure without that carrier.", "At a charge of −3, its 6 nearest O (at first 2.24 to 2.33 Å away) move about 0.3 Å outwards. At a charge of −2, with one unpaired electron and 77% of the atoms' spin on one O, its 6 nearest O (at first 2.24 to 2.33 Å away) move about 0.3 Å outwards. At a charge of −1, one O atom nearby moves 1.0 Å towards the site, and then has 1 O at 1.50 Å. At a charge of +1, one O atom nearby moves 2.1 Å, into the empty site, and then has 2 O at 1.45 Å.", "The defect's own relaxation in HSE06 gained 0.09 eV at +1, 0.08 eV at 0, 0.04 eV at −1, 0.04 eV at −2 and 0.03 eV at −3. With self-interaction taken out, the study in r²SCAN traps a hole 1.83 eV from the valence-band top, at a charge of −2. Methods can differ by half an eV or more on such a carrier, even on one structure.", "No figures are given for its capture of an electron at a charge of −2, since the larger supercell changed the energies of the two charges, but the atoms' relaxation between them was calculated only in the smaller one.", "The levels on the other site are only for information, and are from r²SCAN's energies in the first supercell, counted from HSE06's valence-band top. On Y2 it costs 0.81 eV more in mid-gap, and has (+3/+2) at 0.08 eV; (+2/+1) at 0.84 eV; (+1/−2) unsettled at 1.16 eV; (−2/−3) at 1.86 eV, though that isn't settled. On Y2 the levels aren't settled, since at a charge of +2 a run didn't finish or didn't settle. Another site is within 0.1 eV of the cheapest somewhere in the gap, and its deepest level may differ from the reported site's by over 0.25 eV, so the real crystal may have both sites' levels. So a lower state on another site may have been missed.", "HSE06 often makes so wide a gap too narrow, by a few tenths of an eV or, in the widest, by over 2 eV, so levels may lie further from one edge or both than is given, and one just inside the true gap may be missed.", "The remaining notes are on the crystal's structure and ground state.", "Learned potentials relaxed some other structures of this formula and put them higher, and DFT didn't calculate them, so one may still be lower."]}, "run_times": {"this_property": ["Our DFT code, r²SCAN single point (28 atoms, 24 k-points): 22 s on 4 vCPUs (Intel Xeon 6975P-C).", "Our DFT code, HSE06 single point with band energies (28 atoms, 12 k-points, bands at 4 k-points): 2.0 min on 16 vCPUs (AMD EPYC).", "Our DFT code, r²SCAN single point with band energies (28 atoms, 48 k-points, bands at 4 k-points): 22 s on 4 vCPUs (Intel Xeon 6975P-C).", "Our DFT code, r²SCAN DFPT Γ-point phonons, permittivity and Born charges with their ground state (28 atoms, 24 k-points, further k-points of its own for the field's response): 56 s on 16 vCPUs (AMD EPYC).", "pydefect, finite-size charge corrections, 138 runs: 2 to 6 s each on 4 vCPUs, summing to 6.0 min.", "Its runs, timed or not, include those on the perfect crystal, and the semilocal search for the defect's structures."]}}